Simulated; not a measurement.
{"formula": "Pt2ZnGa3", "space_group": "Pmc2_1", "property": "relaxed structure and formation energy", "method": {"name": "r²SCAN", "program": "our DFT code", "known_error": "On alloys and other crystals with few anions or none in our tests, it missed measured formation enthalpies by 0.05 eV per atom and volumes by 1.5% on average. Its competing phases and elements may have used any of our builds. Put on one zero, their energies agreed within 0.13 meV per atom in nine of ten, but about one magnetic run in fifty ended in another state."}, "notes": ["A learned potential took the relaxation's first steps, and DFT finished it. No distortion of lower symmetry was looked for, except any that an order of spins or orbitals brings, so the crystal may be unstable against one.", "The values with spin–orbit coupling rest on a further run, with no atom moved. All the others leave it out. In our tests on six compounds, our DFT code and VASP differed by 0.01 eV per atom on average in the coupling's effect on the formation energy.", "The hull is built from a list of measured and predicted phases of these elements, in the same method. Most of those were relaxed by a learned potential and then loosely by DFT, which in a few left the potential's cell as it was.", "In our tests the cohesive energies of 22 transition metals missed by 0.4 eV per atom on average, and a compound carries its elements' errors in proportion.", "The states at the Fermi level are averaged over about 0.1 eV.", "A label such as Pt1 counts that element's sites, in the structure's order.", "The formation energy is relative to fcc Pt, hcp Zn and α-Ga.", "Our list of phases has no other structure of this formula, so none was compared."], "structure": {"cell": {"a": 3.92, "b": 8.286, "c": 5.712}, "sites": [["Pt", "2a", 0, 0.0854, 0], ["Pt", "2b", 0.5, 0.4024, 0.486], ["Zn", "2a", 0, 0.4192, 0.7994], ["Ga", "2a", 0, 0.219, 0.3954], ["Ga", "2b", 0.5, 0.0968, 0.68], ["Ga", "2b", 0.5, 0.2928, 0.0645]], "relaxed_in": "r²SCAN", "before_relaxation": {"source": "a calculated one from the Alexandria database", "space_group": "Pmc2_1", "cell": {"a": 3.969, "b": 8.283, "c": 5.837}, "sites": [["Pt", "2a", 0, 0.09, 0], ["Pt", "2b", 0.5, 0.4007, 0.4906], ["Zn", "2a", 0, 0.4175, 0.8022], ["Ga", "2a", 0, 0.2171, 0.3985], ["Ga", "2b", 0.5, 0.094, 0.6835], ["Ga", "2b", 0.5, 0.2938, 0.0713]]}}, "values": {"formation_energy_eV_per_atom": -0.552, "energy_above_hull_meV_per_atom": 48, "cohesive_energy_eV_per_atom": 4.11, "band_gap_eV": 0.0, "states_at_fermi_level_per_eV_per_atom": 0.19, "unenhanced_sommerfeld_coefficient_mJ_per_K2_per_mol_of_atoms": 0.44, "density_g_per_cm3": 11.9, "volume_Å3_per_atom": 15.46, "magnetic_order": "none", "formation_energy_with_spin_orbit_eV_per_atom": -0.534, "band_gap_with_spin_orbit_eV": 0.0, "states_at_fermi_level_with_spin_orbit_per_eV_per_atom": 0.19, "dimensions_of_bonding": 3, "is_polar": true, "nearest_neighbours_Å": {"Pt–Ga": 2.51, "Pt–Zn": 2.66}, "neighbours": {"Pt1": "8 Ga at 2.51 to 2.68 Å and 1 Zn at 2.99 Å", "Pt2": "5 Ga (2 at 2.53, 2 at 2.57 and 1 at 2.76 Å) and 4 Zn (2 at 2.66 and 2 at 2.68 Å)", "Zn": "5 Pt (2 at 2.66, 2 at 2.68 and 1 at 2.99 Å), 4 Ga (2 at 2.69, 1 at 2.84 and 1 at 3.05 Å) and 2 Zn at 3.15 Å", "Ga1": "4 Pt (1 at 2.51, 2 at 2.53 and 1 at 2.59 Å), 4 Ga (2 at 2.74 and 2 at 2.79 Å) and 2 Zn at 2.84 and 3.05 Å", "Ga2": "5 Pt (4 at 2.68 and 1 at 2.76 Å) and 6 Ga (3 at 2.73 to 2.74 and 3 at 3.28 to 3.29 Å)", "Ga3": "4 Pt (2 at 2.57 and 2 at 2.63 Å), 2 Zn at 2.69 Å and 4 Ga (1 at 2.73, 2 at 2.79 and 1 at 3.29 Å)"}, "shortest_distances_of_other_pairs_Å": {"Pt–Pt": 3.19}, "lowest_mixture_of_other_formulas": [{"formula": "PtGa2", "space_group": "Fm-3m", "share_of_atoms": 0.75, "formation_energy_eV_per_atom": -0.63, "structure_is_from": "the Materials Project"}, {"formula": "PtZn2", "space_group": "Cmcm", "share_of_atoms": 0.25, "formation_energy_eV_per_atom": -0.512, "structure_is_from": "Alexandria"}], "energy_above_that_mixture_meV_per_atom": 48}, "notes_on_the_results": {"notes": ["The relaxed crystal is itself among the listed phases, one from Alexandria.", "No lower state came from starting with parallel spins."]}, "run_times": {"relaxation_and_ground_state": ["The learned potential PET-MAD, first guess at the structure, which DFT may not use (12 atoms): 12 s on 4 vCPUs (AMD EPYC).", "Our DFT code, r²SCAN single point, 4 runs (12 atoms): from 17 s (180 k-points, light settings) to 34 s (180 k-points, spin-polarised, light settings) on 4 vCPUs (AMD EPYC), summing to 1.7 min.", "Our DFT code, r²SCAN single point (12 atoms, 490 k-points): 12 s on 16 vCPUs (AMD EPYC).", "Our DFT code, r²SCAN relaxation (12 atoms, 210 k-points, 6 steps): 15 s on 16 vCPUs (AMD EPYC).", "Our DFT code, r²SCAN single point with band energies (12 atoms, 240 k-points, bands at 230 k-points): 25 s on 16 vCPUs (AMD EPYC).", "Our DFT code, r²SCAN single point with density of states (12 atoms, 108 k-points, 864-point k-mesh for the density of states): 19 s on 16 vCPUs (AMD EPYC).", "Our DFT code, r²SCAN+SOC single point with density of states (12 atoms, 108 k-points, 864-point k-mesh for the density of states): 42 s on 16 vCPUs (AMD EPYC).", "Together these used 38 vCPU-minutes."]}}